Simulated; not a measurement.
{"formula": "TlCoFe2Cl8", "space_group": "P-1", "property": "magnetic ground state among collinear orders", "method": {"name": "r²SCAN+U+rVV10 (U = 2.3 eV on Co and 2.5 eV on Fe)", "program": "dft", "known_error": "On oxides and halides with a U in our tests, it told rightly whether a magnet has a net moment or is an antiferromagnet in 158 of 184, missed measured ordered moments by 0.3 μB on average, and gave an order to 10 of 11 that really have none. Its competing phases and elements may have used any of our builds. Put on one zero, their energies agreed within 0.13 meV per atom in nine of ten, but about one magnetic run in fifty ended in another state."}, "notes": ["The moments are spins alone, and a site's is that within a sphere whose radius is about 0.4 of its atom's shortest bond.", "A label such as Cl2 counts that element's sites, in the structure's order.", "The values with spin–orbit coupling rest on a further run, with no atom moved and the spins started along c. All the others leave it out.", "The crystal's structure is within 0.1 Å of space group C2/m.", "With a U, an order of the d orbitals can distort a crystal far more than it really does."], "caution": "Some of these results are doubtful; see the notes after them.", "structure": {"cell": {"a": 6.078, "b": 6.127, "c": 8.919, "alpha": 82.49, "beta": 82.26, "gamma": 69.6}, "sites": [["Tl", "1a", 0, 0, 0], ["Co", "1b", 0, 0, 0.5], ["Fe", "2i", 0.3906, 0.3914, 0.2852], ["Cl", "2i", 0.2112, 0.724, 0.702], ["Cl", "2i", 0.2387, 0.2389, 0.503], ["Cl", "2i", 0.2741, 0.7868, 0.2974], ["Cl", "2i", 0.3192, 0.3133, 0.0646]], "relaxed_in": "r²SCAN+U+rVV10 (U = 2.3 eV on Co and 2.5 eV on Fe)", "starting_structure": "a calculated one from the Alexandria database"}, "values": {"magnetic_order": "ferrimagnetic", "kind_of_order_is_decided_in_this_method": false, "net_moment_μB_per_formula_unit": 6.0, "magnetisation_T": 0.23, "site_moments_μB": {"Co": -2.63, "Fe": 3.69, "Cl2": 0.06, "Cl4": 0.1, "Cl3": 0.05, "Cl1": 0.05}, "spin_polarisation_at_fermi_level_percent": -100, "whole_band_gap_of_the_insulating_spin_eV": 3.0, "with_spin_orbit": {"sizes_of_spin_moments_μB": {"Co": 2.63, "Fe": 3.69}, "net_spin_moment_μB_per_formula_unit": 6.0}, "without_it_on_the_same_k_points": {"sizes_of_spin_moments_μB": {"Co": 2.63, "Fe": 3.69}, "net_spin_moment_μB_per_formula_unit": 6.0}, "list_of_orders": [{"order": "the ground state's order (spins opposed in all of the Co–Fe pairs at 4.07 Å, all at 4.21 Å and none of the Fe–Fe pairs at 5.22 Å)", "energy_meV_per_magnetic_atom": -38}, {"order": "spins opposed in all of the Co–Fe pairs at 4.07 Å, all at 4.21 Å and all of the Fe–Fe pairs at 5.22 Å", "energy_meV_per_magnetic_atom": -37}, {"order": "spins opposed in none of the Co–Fe pairs at 4.07 Å, all at 4.21 Å and none of the Fe–Fe pairs at 5.22 Å", "energy_meV_per_magnetic_atom": -22}, {"order": "parallel spins", "energy_meV_per_magnetic_atom": 0}]}, "ground_state": {"method": "r²SCAN+U+rVV10", "program": "dft", "energy_above_hull_meV_per_atom": 91}, "notes_on_the_results": {"notes": ["By their coarse meshes of k-points, the list's energies can be several meV off.", "The polarisation is averaged over about 0.1 eV, and is negative since it favours the minority spin.", "The crystal's relaxation began in space group C2/m with 12 atoms in the primitive cell, and didn't keep that symmetry.", "The magnetic order is undecided, since the lowest states are too close to rank with confidence. One of them has opposed spins and no net moment, and the values are for another. Spins are opposed in all of the Co–Fe pairs at 4.07 Å and in all at 4.20 Å.", "This is the lowest state found from 23 collinear starts. The list's distances and energies, per Co or Fe atom, are from rougher runs with fewer k-points, on the structure relaxed from parallel spins. With the two compared states relaxed and with the full k-points, this state lies 40 meV per Co or Fe atom below parallel spins. The list leaves out further states, from −22 up.", "The electrons with a U may settle in several states, and this is the lowest that a search found in this cell. The orbitals with a U have less symmetry than the starting structure, and the atoms were free to follow.", "The ground state's Fermi level lies about 0.2 eV above a gap of about 1.0 eV, with 1 electron between them for every 12 atoms, and about 0.2 eV below a gap of about 1.5 eV, with 1 hole between them for every 12 atoms. It is a half-metal, with its gap in the majority spin.", "The crystal comes out as a metal with its U, which suits insulators: a U favours moments, and an order of charges or orbitals that would open a gap can be missed."]}}